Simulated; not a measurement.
{"formula": "Gd2O3", "space_group": "Ia-3", "property": "relaxed structure and ground state", "method": {"name": "PBE", "program": "VASP 6.6.1", "in_general": "The crystal is relaxed with density functional theory in VASP, a plane-wave PAW code, using PBE, a GGA functional, with spin. DFT starts from a learned potential's guess (PET-MAD or PET-OMat) where that lies near the starting structure, and from the starting structure too where the guess goes far. A few collinear magnetic orders are tried wherever a moment survives, and the relaxation keeps the starting symmetry unless such an order lowers it. All this is at 0 K, for perfectly ordered crystals, without zero-point energy, spin–orbit coupling, a Hubbard U or long-range dispersion forces. VASP gives the energies, forces and stresses, and our own optimiser moves the atoms and the cell, with the stress corrected for the finite cutoff."}, "values": {"volume_Å3_per_atom": 16.0, "density_g_per_cm3": 7.52, "formation_energy_eV_per_atom": -3.464, "band_gap_eV": 3.1, "least_direct_gap_eV": 3.16, "magnetic_order": "ferrimagnetic", "net_spin_moment_μB_per_formula_unit": 0.0, "largest_atomic_spin_moment_μB": 6.8}, "structure": {"cell": {"a": 10.858}, "sites": [["Gd", "8a", 0, 0, 0], ["Gd", "24d", 0.2815, 0, 0.25], ["O", "48e", 0.0994, 0.1406, 0.6294]], "relaxed_in": "PBE", "starting_structure": "a measured one from the Crystallography Open Database", "before_relaxation": {"space_group": "Ia-3", "cell": {"a": 10.811}, "sites": [["Gd", "8a", 0, 0, 0], ["Gd", "24d", 0.2793, 0, 0.25], ["O", "48e", 0.0986, 0.139, 0.624]]}}, "measured": ["Measured at 293 K: a = 10.811 Å (Delacotte et al., Chemistry of Materials, 2022; COD 4004084). The relaxed volume is 1.3% larger. In the measured cell, the relaxed fractional coordinates put every atom within 0.07 Å of its measured place."], "notes_on_the_results": {"notes": ["Relaxed Gd₂O₃: space group Ia-3, 40 atoms in the primitive cell, 16.00 Å³ per atom, 7.52 g/cm³", "Neighbours: Gd1 has 6 O at 2.34 Å [GdO₆ octahedron, angles 79 to 101°]. Gd2 has 6 O (2 at 2.30, 2 at 2.32 and 2 at 2.39 Å). O has 4 Gd at 2.30 to 2.39 Å. The shortest Gd–Gd distance is 3.61 Å.", "Formation energy: −3.464 eV per atom, from hcp Gd (space group P6_3/mmc, antiferromagnetic in PBE, unlike the real metal) and O₂ molecules.", "Magnetism: ferrimagnetic, with no net moment. Its opposed Gd moments are equal, as in an antiferromagnet, and it counts as ferrimagnetic only because no symmetry relates their sites. Spins are opposed in 2/3 of the Gd1–Gd2 pairs at 3.61 Å and in 2/3 of the Gd2–Gd2 pairs at 3.62 Å. The moments within atomic spheres, whose radii are about 0.4 of each atom's shortest bond and so grow with it, are Gd1 6.80; Gd2 6.79 and −6.79 μB.", "This is the lowest state found from nine collinear starts. On the structure relaxed from parallel spins, rougher runs with fewer k-points give the states these energies in meV per Gd, by the share of pairs that are opposed: 2/3 of Gd1–Gd2 at 3.61 Å and 1/3 of Gd1–Gd1 at 5.43 Å, −9.8; half of Gd1–Gd2 at 3.61 Å and 1/3 of Gd1–Gd1 at 5.43 Å, −8.8; this order (2/3 of Gd1–Gd2 at 3.61 Å and none of Gd1–Gd1 at 5.43 Å), −8.8; all of Gd1–Gd2 at 3.61 Å and none of Gd1–Gd1 at 5.43 Å, −6.3; parallel, 0. With the full k-points, and relaxed only where that promised a gain, this state lies 8.8 meV per Gd below parallel spins. Relaxing this order promised next to no gain, so its structure is the one to which the parallel start relaxed. The list leaves out further states, from −8.7 up.", "Band gap (PBE): 3.10 eV, indirect, from H to Γ. Both edges belong to the spin of the positive moments. The least direct gap within one spin is 3.16 eV, at Γ."]}, "run_times": {"this_calculation": ["The learned potential PET-OMat, first guess at the structure, which DFT may not use (40 atoms): 10 s on 4 vCPUs (AMD EPYC).", "VASP, PBE single point, 13 runs (spin-polarised): from 4.7 min (40 atoms, 2×2×2 k-mesh, light settings) to 2.0 h (80 atoms, 16 k-points) on 32 vCPUs, summing to 5.6 h.", "The learned potential PET-OMat, finite-difference Hessian to precondition DFT's relaxation (40 atoms): 10 s on 4 vCPUs (Intel Xeon).", "VASP, PBE relaxation (40 atoms, 2×2×2 k-mesh, spin-polarised, 3 steps): 21 min on 32 vCPUs (AMD EPYC).", "VASP, PBE single point with band energies (40 atoms, 32 k-points, bands at 87 k-points, spin-polarised): 81 min on 32 vCPUs (Intel Xeon).", "Together these used 235 vCPU-hours."]}}